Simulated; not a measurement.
{"formula": "MnPdP", "space_group": "P-62m", "property": "electric field gradients and quadrupole couplings", "method": {"name": "r²SCAN", "program": "dft", "known_error": "In our tests on 74 crystals, none a known magnet or with a U, 83 quadrupole couplings lay typically 10% from the measured ones, but small ones can be far off, and in four salts with nearly degenerate d orbitals Fe's Mössbauer splittings were mostly 1.6 to 3 times too large."}, "notes": ["The gradients are for atoms at rest. Vzz is the tensor's principal value of largest size. A coupling is the size of eQVzz/h, for the isotope's tabulated quadrupole moment Q (Stone, IAEA, INDC(NDS)-0833, 2021). A site's number counts its element's sites in the structure's order.", "The remaining notes are on the crystal's structure and ground state.", "r²SCAN can give a metal moments that are too large, or that the real one lacks, and can choose the wrong order.", "r²SCAN's large moments on Mn made several metals' volumes over 5% too large in our tests."], "caution": "Some of these results are doubtful; see the notes after them.", "structure": {"cell": {"a": 6.217, "c": 3.674}, "sites": [["Mn", "3f", 0.2604, 0, 0], ["Pd", "3g", 0.602, 0, 0.5], ["P", "1b", 0, 0, 0.5], ["P", "2c", "1/3", "2/3", 0]], "relaxed_in": "r²SCAN", "starting_structure": "a calculated one from the Open Quantum Materials Database"}, "values": {"sites": {"Mn": {"Vzz_1e21_V_per_m2": 3.11, "asymmetry": 0.26, "Vzz_axis": "along c", "isotope": "55Mn", "quadrupole_coupling_size_MHz": 24.8, "highest_NQR_line_MHz": 7.35}, "Pd": {"Vzz_1e21_V_per_m2": null}, "P1": {"Vzz_1e21_V_per_m2": -1.45, "asymmetry": 0.83}, "P2": {"Vzz_1e21_V_per_m2": 4.54, "asymmetry": 0.03}}}, "ground_state": {"method": "r²SCAN", "program": "dft", "energy_above_hull_meV_per_atom": 63, "magnetic_order": "antiferromagnetic", "kind_of_order_is_decided_in_this_method": false}, "notes_on_the_results": {"notes": ["In 10²¹ V/m², Vzz comes out as −2.38 (asymmetry 0.13) at Pd. That isn't given as a value, since it's what is left of large parts that cancel, on which our codes have disagreed.", "By Löwdin's projections, Mn's d orbitals hold 5.77 electrons, and dxy + dx²−y² − (dxz + dyz)/2 − dz² is +0.13, with z along the axis of Vzz. These counts move charge from anions to cations, so they compare only between sites with like neighbours, and to about 0.03 electron. A positive imbalance makes Vzz more positive, but uneven p orbitals, which aren't counted, often outweigh it.", "At P1 and P2, a coarser mesh of k-points may change the gradient by up to a quarter, or by 0.04 × 10²¹ V/m² where it is small.", "The gradients are those of the magnetic state, whose order, uneven filling of the orbitals or slight distortion can give a site a gradient or an asymmetry that the structure's symmetry forbids. Where it makes a site's atoms differ, the largest is given. Vzz runs from +2.16 to +3.11 at Mn and from −2.38 to −1.07 at Pd. An NQR line leaves out the hyperfine field of that order, which would split it.", "Where the asymmetry is near 1, Vzz's sign and axis say little.", "The remaining notes are on the crystal's structure and ground state.", "Another structure of this formula, one from the Materials Project in space group P-62m too but with its atoms arranged differently, lies 48 meV per atom below the crystal.", "The magnetic order is undecided, since the lowest states are too close to rank with confidence.", "In its magnetic order, a distortion shifts atoms by up to 0.02 Å, which is averaged out in the structure that is given."]}, "run_times": {"this_property": ["r²SCAN single point with electric field gradients, 2 runs (18 atoms, spin-polarised): 86 s (384 k-points) and 95 s (720 k-points) on 16 vCPUs (Intel Xeon).", "r²SCAN single point (18 atoms, 512 k-points, spin-polarised): 2.2 min on 16 vCPUs (Intel Xeon).", "Together these used 83 vCPU-minutes."]}}